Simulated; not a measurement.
{"formula": "Cs3Rb4Au5O2", "space_group": "Immm", "property": "electric field gradients and quadrupole couplings", "method": {"name": "r²SCAN", "program": "dft", "known_error": "These runs use's own PAW data, which differ from the ground state's."}, "notes": ["The gradients are for atoms at rest. Vzz is the tensor's principal value of largest size. A coupling is the size of eQVzz/h, for the isotope's tabulated quadrupole moment Q (Stone, IAEA, INDC(NDS)-0833, 2021). A site's number counts its element's sites in the structure's order.", "Spin–orbit coupling is left out, which can move the gradients at and beside Au. In our tests it moved some heavy elements' by next to nothing, and Bi's in Bi₂Se₃ by over half.", "The remaining notes are on the crystal's structure and ground state.", "In an intermetallic compound, boride, carbide or silicide of a transition metal, the gap in r²SCAN can be too wide as well as too narrow."], "caution": "Some of these results are doubtful; see the notes after them.", "structure": {"cell": {"a": 5.938, "b": 9.626, "c": 16.432}, "sites": [["Cs", "2a", 0, 0, 0], ["Cs", "4h", 0, 0.2105, 0.5], ["Rb", "8l", 0, 0.2863, 0.1685], ["Au", "2d", 0.5, 0, 0.5], ["Au", "4i", 0, 0, 0.2982], ["Au", "4j", 0.5, 0, 0.1554], ["O", "4g", 0, 0.2914, 0]], "relaxed_in": "r²SCAN", "starting_structure": "a calculated one, made by putting other elements into a structure from the Materials Project or the Crystallography Open Database and relaxing it with the learned potential PET-OMat"}, "values": {"sites": {"Cs1": {"Vzz_1e21_V_per_m2": -21.9, "asymmetry": 0.12, "isotope": "133Cs", "quadrupole_coupling_size_MHz": 1.82, "highest_NQR_line_MHz": 0.388}, "Cs2": {"Vzz_1e21_V_per_m2": -20.4, "asymmetry": 0.02, "isotope": "133Cs", "quadrupole_coupling_size_MHz": 1.69, "highest_NQR_line_MHz": 0.362}, "Rb": {"Vzz_1e21_V_per_m2": -6.4, "asymmetry": 0.39, "isotope": "87Rb", "quadrupole_coupling_size_MHz": 20.7, "highest_NQR_line_MHz": 10.6}, "Au1": {"Vzz_1e21_V_per_m2": -60.8, "asymmetry": 0.02, "Vzz_axis": "along b (towards a neighbouring O)", "isotope": "197Au", "quadrupole_coupling_size_MHz": 804, "highest_NQR_line_MHz": 402}, "Au2": {"Vzz_1e21_V_per_m2": 5.97, "asymmetry": 0.1, "Vzz_axis": "along b", "isotope": "197Au", "quadrupole_coupling_size_MHz": 79.0, "highest_NQR_line_MHz": 39.6}, "Au3": {"Vzz_1e21_V_per_m2": -4.19, "asymmetry": 0.86, "Vzz_axis": "along a", "isotope": "197Au", "quadrupole_coupling_size_MHz": 55.4, "highest_NQR_line_MHz": 30.9}, "O": {"Vzz_1e21_V_per_m2": 10.6, "asymmetry": 0.18, "isotope": "17O", "quadrupole_coupling_size_MHz": 6.58, "highest_NQR_line_MHz": 1.96}}}, "ground_state": {"method": "r²SCAN", "program": "dft", "energy_above_hull_meV_per_atom": 22, "magnetic_order": "none"}, "notes_on_the_results": {"notes": ["By Löwdin's projections in the DFT code, Au1's d orbitals hold 9.48 electrons, and dxy + dx²−y² − (dxz + dyz)/2 − dz² is +0.42, with z along the axis of Vzz; Au2's d orbitals hold 9.92 electrons, and dxy + dx²−y² − (dxz + dyz)/2 − dz² is 0.00, with z along the axis of Vzz; Au3's d orbitals hold 9.90 electrons, and dxy + dx²−y² − (dxz + dyz)/2 − dz² is 0.00, with z along the axis of Vzz. These counts move charge from anions to cations, so they compare only between sites with like neighbours, and to about 0.03 electron. A positive imbalance makes Vzz more positive, but uneven p orbitals, which aren't counted, often outweigh it.", "The gradient at Au1, Au2 and Au3 is less sure than the known error says. Those of linear gold(I) were 11 to 38% too small, and those of square-planar gold(III) up to 1.9 mm/s off, most of all where the measured one is near zero.", "Where the asymmetry is near 1, Vzz's sign and axis say little."]}, "run_times": {"this_property": ["r²SCAN single point with electric field gradients (14 atoms, 96 k-points): 49 s on 4 vCPUs (Intel Xeon).", "r²SCAN single point (14 atoms, 96 k-points): 50 s on 4 vCPUs (Intel Xeon).", "Together these used 6.6 vCPU-minutes."]}}